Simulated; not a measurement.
{"formula": "Nb4SnC2Sb", "space_group": "P-6m2", "property": "plasma frequency and Fermi velocity", "method": {"name": "r²SCAN", "program": "The DFT code and BoltzTraP2 26.3.1", "known_error": "In our tests on 28 metals, its plasma frequencies missed the measured ones by 13% in the median and were mostly too high, most of all in the magnets Fe and FeSn, at 1.7 and 2.6 times the measured."}, "notes": ["BoltzTraP2 interpolated the bands from 320 irreducible k-points. The sums over the Fermi surface are at 300 K, without spin–orbit coupling. The plasma frequency is Drude's, unscreened. All electrons are taken to have one mean free path λ, which isn't calculated. Correlations that make electrons heavier are left out."], "values": {"plasma_frequency_eV": 4.92, "rms_fermi_velocity_1e5_m_per_s": 5.26, "resistivity_times_mean_free_path_1e-16_ohm_m2": 12.6, "lowest_plasma_frequency_eV": 3.85, "highest_plasma_frequency_eV": 5.38, "resistivity_times_mean_free_path_along_best_axis_1e-16_ohm_m2": 10.5, "resistivity_times_mean_free_path_along_worst_axis_1e-16_ohm_m2": 20.8}, "structure": {"cell": {"a": 3.311, "c": 13.428}, "sites": [["Nb", "2g", 0, 0, 0.337], ["Nb", "2h", "1/3", "2/3", 0.1704], ["Sn", "1a", 0, 0, 0], ["C", "2i", "2/3", "1/3", 0.2538], ["Sb", "1d", "1/3", "2/3", 0.5]], "relaxed_in": "r²SCAN", "starting_structure": "a calculated one from the Open Quantum Materials Database"}, "ground_state": {"method": "r²SCAN", "program": "dft", "energy_above_hull_meV_per_atom": 35, "magnetic_order": "none"}, "notes_on_the_results": {"notes": ["The plasma frequency is 5.38 eV in the ab plane and 3.85 along c, with a root mean square of 4.92. On their own k-mesh, these sums have 0.53 states per eV and atom at the Fermi level.", "The resistivity times λ is 10.5 × 10⁻¹⁶ Ω m² in the ab plane and 20.8 along c, with a harmonic mean of 12.6."]}, "run_times": {"this_property": ["r²SCAN single point with band energies, 2 runs (8 atoms, 432 k-points): 17 s (bands at 72 k-points) and 22 s (bands at 132 k-points) on 4 vCPUs (AMD EPYC).", "r²SCAN single point with band energies, 3 runs (8 atoms, 432 k-points, bands at 320 k-points): 11 to 23 s each on 16 vCPUs (AMD EPYC), summing to 48 s.", "BoltzTraP2, band interpolation and Boltzmann transport, 3 runs (8 atoms, 6 bands): from 10 s (320 irreducible k-points) to 13 s (72 irreducible k-points) on 4 vCPUs (Intel Xeon), summing to 35 s.", "Together these used 18 vCPU-minutes."]}}